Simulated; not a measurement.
{"formula": "BaGdCuTe3", "space_group": "Cmcm", "property": "orbital make-up of the electronic states", "method": {"name": "r²SCAN+rVV10, with Löwdin's projections of the states", "program": "our DFT code", "known_error": "In our tests on 61 crystals, our DFT code and VASP agreed within 0.05 eV on a centre and 1 point on a share nine times in ten, but another choice of orbitals often changes a share by 10 to 60% of itself, and typically moves a centre by 0.1 eV, or by 0.3 for an early metal's d and 0.7 for a metal's p."}, "notes": ["Our DFT code projects the states on free atoms' orbitals, made orthogonal by Löwdin's method, and our own script averages over energy, so counts and shares are approximate.", "A shell's centre is the mean energy of the middle 80% of its filled states, over all its element's atoms, and its marks are the means around their 10% and 90% points. Its count includes its share of the bonds, so a formally empty shell has one too.", "r²SCAN puts Gd's filled 4f states about 3 eV too high, and its empty ones too low.", "Energies are from the valence-band top, and states are counted down to −12 eV, or −17 for Ba 5p, Gd 5d, Te 5s and Te 5p. A shell may have gaps between its marks, so its centre is a mean and needn't be a level. Weight in a distant band can pull a mark far out, and the centre too.", "The shares of the highest filled and the lowest empty state are means over any states that are degenerate with them. Those within 0.3 eV can differ, since a flatter band nearby can outweigh that state.", "The rest of the states lies in shells that aren't named, such as most elements' outer s, or in no orbital, as between the atoms. Most metals' empty p shells aren't projected on, so their neighbours' counts and shares take in part of that weight.", "The empty d shell of Ba is projected on for the shares, and not for the counts.", "The d shells of Ba and Gd are wide enough to take in part of the neighbours' states, so their weight in the filled states can be too high.", "These states are calculated without spin–orbit coupling, which would split Ba 5p, Gd 4f and Te 5p.", "The remaining notes are on the crystal's structure and ground state.", "Without spin–orbit coupling, a narrow gap in r²SCAN+rVV10 of a compound of Sb, Te, Hg or Tl can be too wide as well as too narrow.", "With spin–orbit coupling a gap in r²SCAN+rVV10 is usually too narrow, so it needn't be nearer the real one than the gap without.", "r²SCAN+rVV10 can choose the wrong magnetic order, or give one to a crystal that really has none."], "caution": "The crystal's structure or ground state is in some doubt; see the notes after the results.", "structure": {"cell": {"a": 4.427, "b": 14.799, "c": 11.428}, "sites": [["Ba", "4c", 0, 0.2513, 0.25], ["Gd", "4a", 0, 0, 0], ["Cu", "4c", 0, 0.5331, 0.25], ["Te", "4c", 0, 0.9306, 0.25], ["Te", "8f", 0, 0.3618, 0.5633]], "relaxed_in": "r²SCAN+rVV10", "starting_structure": "a calculated one from the Materials Project"}, "values": {"filled_shells": {"Ba 5p": {"electrons_per_atom": 6.0, "centre_eV": -13.63, "lower_mark_eV": -13.8, "upper_mark_eV": -13.0}, "Gd 5d": {"electrons_per_atom": 2.0, "centre_eV": null, "lower_mark_eV": null, "upper_mark_eV": -1.1}, "Gd 4f": {"electrons_per_atom": 7.1, "centre_eV": -5.46, "lower_mark_eV": -5.5, "upper_mark_eV": -5.4}, "Cu 3d": {"electrons_per_atom": 9.8, "centre_eV": -2.13, "lower_mark_eV": -3.1, "upper_mark_eV": -1.0}, "Te 5s": {"electrons_per_atom": 1.8, "centre_eV": -10.88, "lower_mark_eV": -11.5, "upper_mark_eV": -9.5}, "Te 5p": {"electrons_per_atom": 4.9, "centre_eV": -2.49, "lower_mark_eV": -4.1, "upper_mark_eV": -0.9}}, "shares_within_0.3_eV_of_the_valence_band_top_percent": {"Te 5p": 68, "Cu 3d": 22, "Gd 4f": 3, "Gd 5d": 3, "Ba 5d": 2, "the rest": 2}, "shares_within_0.3_eV_of_the_conduction_band_bottom_percent": {"Gd 5d": 53, "Ba 5d": 28, "Te 5p": 7, "Cu 3d": 3, "Gd 4f": 2, "the rest": 6}, "shares_of_the_highest_filled_state_percent": {"Te 5p": 73, "Cu 3d": 21, "Gd 4f": 4, "the rest": 1}, "shares_of_the_lowest_empty_state_percent": {"Gd 5d": 53, "Ba 5d": 30, "Te 5p": 5, "Cu 3d": 5, "the rest": 7}}, "ground_state": {"method": "r²SCAN+rVV10", "program": "our DFT code", "energy_above_hull_meV_per_atom": 0, "magnetic_order": "antiferromagnetic", "kind_of_order_is_decided_in_this_method": false}, "notes_on_the_results": {"notes": ["Part of Gd 5d lies far down, among the s bands, which pull its lower mark down to −9.7 eV, and can pull its centre too, which comes out at −3.18 eV, so neither is given as a value.", "The highest energy at which Ba 5p holds most of the states is −13.44 eV, and the next band begins 1.55 eV above that.", "The remaining notes are on the crystal's structure and ground state.", "The magnetic order is undecided, since the lowest states are too close to rank with confidence.", "The gap depends on the order: in r²SCAN+rVV10 and on the same k-points, another state, with a net moment of 7.0 μB per formula unit, has a gap that is 0.20 eV narrower."]}, "run_times": {"this_property": ["Our DFT code, r²SCAN+rVV10 single point with density of states, 4 runs (12 atoms, 845-point k-mesh for the density of states, spin-polarised): from 5.4 min (400 k-points) to 12 min (147 k-points) on 16 vCPUs (AMD EPYC), summing to 32 min.", "Of these, the runs added for the analysis of the shells (methods run: r²SCAN+rVV10) used 4.6 vCPU-hours.", "Of these, the runs added for the analysis of the band edges (methods run: r²SCAN+rVV10) used 4.1 vCPU-hours.", "A calculation may also rest on runs that weren't added for it."]}}